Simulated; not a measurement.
{"material": "amorphous Ti₆₅Bi₂₀Pb₁₅ oxide", "nominal_atomic_percent": {"Bi": 7.27, "O": 63.64, "Pb": 5.45, "Ti": 23.64}, "how_its_cells_were_made": "The learned potential PET-MAD-S 1.6 cooled 6 melts of about 101 atoms (starting temperature 2900 to 3600 K) at 63 to 80 K/ps, with its pressure corrected to DFT's, to 45% of their starting temperature, and then to 300 K in a few ps. VASP, in r²SCAN+rVV10 without spin, then relaxed each glass's atoms and volume at 0 K. Springs kept the hot anions from pairing. So fast a quench leaves more disorder than a real glass has, and the composition may really crystallise or unmix.", "cell": "Number 1 of 6. One cell's values scatter about the glass's.", "atoms_in_the_cell": {"Bi": 8, "O": 65, "Pb": 5, "Ti": 24}, "structure": {"method": "A learned potential's quench, last relaxed in r²SCAN+rVV10 by our DFT code.", "cubic_cell_side_angstrom": 11.122, "positions_angstrom": {"Bi": [[9.49, 8.01, 1.8], [9.27, 5.1, 0.18], [5.91, 11.01, 9.26], [3.69, 3.07, 9.84], [4.54, 7.79, 9.22], [3.8, 3.34, 2.94], [7.4, 2.94, 2.31], [0.41, 2.69, 6.0]], "O": [[0.96, 7.73, 8.43], [4.17, 1.24, 8.29], [5.42, 4.59, 9.68], [2.65, 7.1, 10.42], [10.02, 8.55, 10.12], [0.88, 10.4, 8.43], [0.24, 1.53, 1.38], [4.67, 9.26, 4.68], [0.63, 10.33, 3.26], [9.72, 3.83, 2.35], [3.07, 4.99, 4.25], [3.33, 8.21, 7.1], [1.75, 4.29, 10.03], [8.01, 4.99, 7.23], [6.24, 3.21, 7.25], [10.04, 3.46, 10.23], [6.77, 6.82, 8.81], [9.85, 10.32, 1.25], [9.38, 0.59, 3.61], [1.37, 4.32, 1.78], [7.54, 9.17, 2.08], [0.35, 6.44, 0.1], [7.3, 2.01, 4.92], [7.19, 8.26, 5.24], [8.3, 4.32, 4.73], [5.6, 7.73, 2.78], [2.58, 0.06, 1.63], [10.02, 6.29, 5.57], [7.27, 4.15, 0.43], [9.74, 8.85, 3.92], [6.8, 10.83, 3.69], [8.94, 7.76, 7.46], [6.42, 9.04, 10.28], [2.74, 10.52, 6.85], [1.63, 7.09, 4.7], [5.48, 1.8, 2.72], [8.85, 10.39, 6.07], [5.92, 9.43, 7.42], [4.88, 0.87, 11.03], [0.24, 4.4, 4.14], [1.16, 9.45, 0.24], [9.21, 6.13, 9.36], [3.77, 4.53, 0.54], [5.14, 5.89, 6.88], [5.31, 6.82, 0.27], [3.62, 3.79, 7.77], [5.01, 0.45, 5.98], [10.92, 6.62, 3.1], [9.36, 2.49, 6.81], [0.78, 2.09, 8.29], [1.46, 2.27, 3.76], [4.6, 2.75, 4.92], [7.82, 1.12, 1.2], [2.46, 6.55, 1.98], [11.01, 4.81, 7.75], [0.33, 9.07, 5.89], [2.33, 0.83, 10.05], [8.37, 6.29, 2.93], [4.01, 9.9, 9.46], [5.58, 4.59, 2.38], [4.59, 9.38, 0.95], [2.5, 1.84, 6.45], [7.89, 7.35, 0.24], [0.28, 0.59, 5.59], [8.16, 9.75, 8.69]], "Pb": [[6.35, 5.93, 4.24], [2.85, 5.79, 6.56], [10.0, 10.8, 9.71], [2.34, 0.34, 4.41], [3.22, 8.61, 2.64]], "Ti": [[9.52, 5.96, 7.53], [6.16, 8.36, 0.91], [3.51, 10.89, 0.06], [6.4, 9.04, 3.87], [7.89, 9.15, 6.89], [4.42, 9.74, 6.4], [5.83, 1.19, 4.45], [0.68, 10.87, 1.55], [1.56, 5.68, 3.42], [0.7, 7.99, 10.27], [0.29, 3.66, 9.13], [10.94, 7.63, 4.76], [7.9, 3.21, 6.24], [5.56, 5.06, 0.47], [6.19, 5.07, 8.0], [4.27, 2.39, 6.76], [2.13, 5.69, 0.33], [10.21, 10.58, 4.78], [9.6, 5.18, 3.79], [1.51, 9.05, 7.3], [8.13, 7.88, 9.55], [8.39, 10.98, 2.26], [0.34, 3.01, 2.48], [2.16, 0.71, 8.22]]}}, "density": {"method": "The volume that VASP's r²SCAN+rVV10 gave after the learned potential's quench.", "known_error": "It was 4% from the measured density (root mean square) in 45 oxide glasses and dense films.", "g_per_cm3": 5.91}, "thermal_conductivity": {"method": "Calculated by the harmonic theory of Allen and Feldman, in r²SCAN+rVV10 without spin, by our plane-wave PAW DFT code. That relaxed the cell's atoms again at its volume, to 0.003 eV/Å, and found its force constants by perturbation theory, at 500 eV and Γ. They were interpolated to 4×4×4 wavevectors, with the long-ranged forces of the Born charges. A mode's diffusivity sums its couplings to the others by the heat flux, and we gave that sum's delta function a Gaussian's standard deviation of 1 meV, which is four spacings of the lower half of the modes. The modes have Bose–Einstein statistics, and the structure is frozen at every temperature. Anharmonicity, the long free paths of sound waves, any electrons' heat and a film's interfaces are left out.", "known_error": "It usually reads low, and it failed its check on films. For about 55 bulk oxide glasses at room temperature, it gave a median 0.8 of the measured value, and 0.65 to 1.1 for eight in ten. About a quarter of those were measured as diffusivities, which we multiplied by our own heat capacities. For 19 oxide and nitride films the median was 0.8 too, but that range was 0.5 to 1.6, and it predicted the changes between one laboratory's films no better than assuming none. In–Zn and In–Ga–Zn oxides read 0.45 to 0.75, and no oxide of Hf or Zr could be checked. Other temperatures are nearly unchecked, and the cold values can be much lower still, as Si₃N₄'s was at 100 K.", "at_300_k_w_per_m_k": 0.776, "along_x_y_and_z_at_300_k_w_per_m_k": [0.774, 0.749, 0.805], "by_temperature_w_per_m_k": {"100 K": 0.348, "150 K": 0.511, "200 K": 0.63, "250 K": 0.716, "300 K": 0.776, "400 K": 0.852, "500 K": 0.894, "600 K": 0.919}}, "dielectric_response": {"method": "Perturbation theory in r²SCAN+rVV10 by our DFT code, on a shifted 2×2×2 mesh, with the ions' part from the harmonic modes at Γ. One soft mode can dominate that part in a cell.", "known_error": "These weren't themselves checked against measurements. In 356 oxide cells both constants were a median 2% above those of a method in VASP, whose static constant erred by about 25% against measured oxides. That one was 1.6 to 1.8 times too high for five of nine films with much La or Zr, and only 0.4 to 0.6 of the four highest measured constants, those of Nb₂O₅, SrTa₂O₆, LaLuO₃ and a bismuth borate.", "electronic_dielectric_constant": 5.42, "static_dielectric_constant": 31.1, "mean_born_charges_e": {"Bi": 4.68, "O": -2.69, "Pb": 3.3, "Ti": 5.04}}, "run_times": ["r²SCAN+rVV10 relaxation, perturbation theory with a field and Allen–Feldman sums in our DFT code (102 atoms): 779 s on 16 vCPUs (AMD EPYC)."]}